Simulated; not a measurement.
{"formula": "YPdCuZn", "space_group": "R3m", "property": "plasma frequency and Fermi velocity", "method": {"name": "r²SCAN", "program": "The DFT code and BoltzTraP2 26.3.1", "known_error": "In our tests on 28 metals, its plasma frequencies missed the measured ones by 13% in the median and were mostly too high, most of all in the magnets Fe and FeSn, at 1.7 and 2.6 times the measured."}, "notes": ["BoltzTraP2 interpolated the bands from 280 irreducible k-points. The sums over the Fermi surface are at 300 K, without spin–orbit coupling. The plasma frequency is Drude's, unscreened. All electrons are taken to have one mean free path λ, which isn't calculated. Correlations that make electrons heavier are left out."], "values": {"plasma_frequency_eV": 5.8, "rms_fermi_velocity_1e5_m_per_s": 6.65, "resistivity_times_mean_free_path_1e-16_ohm_m2": 10.7, "lowest_plasma_frequency_eV": 3.96, "highest_plasma_frequency_eV": 6.53, "resistivity_times_mean_free_path_along_best_axis_1e-16_ohm_m2": 8.78, "resistivity_times_mean_free_path_along_worst_axis_1e-16_ohm_m2": 18.8}, "structure": {"cell": {"a": 4.296, "c": 13.568}, "sites": [["Y", "3a", 0, 0, 0], ["Pd", "3a", 0, 0, 0.2119], ["Cu", "3a", 0, 0, 0.7924], ["Zn", "3a", 0, 0, 0.4932]], "relaxed_in": "r²SCAN", "starting_structure": "a calculated one from the Alexandria database"}, "ground_state": {"method": "r²SCAN", "program": "dft", "energy_above_hull_meV_per_atom": 78, "magnetic_order": "none"}, "notes_on_the_results": {"notes": ["The plasma frequency is 6.53 eV in the ab plane and 3.96 along c, with a root mean square of 5.80. On their own k-mesh, these sums have 0.53 states per eV and atom at the Fermi level.", "The resistivity times λ is 8.78 × 10⁻¹⁶ Ω m² in the ab plane and 18.8 along c, with a harmonic mean of 10.7."]}, "run_times": {"this_property": ["r²SCAN single point with band energies, 3 runs (4 atoms, 675 k-points): from 19 s (bands at 146 k-points) to 47 s (bands at 320 k-points) on 4 vCPUs (Intel Xeon), summing to 94 s.", "BoltzTraP2, band interpolation and Boltzmann transport, 2 runs (4 atoms, 4 bands): 8 s (280 irreducible k-points) and 9 s (146 irreducible k-points) on 4 vCPUs (AMD EPYC).", "Together these used 7.4 vCPU-minutes."]}}